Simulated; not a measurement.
{"formula": "CeP", "space_group": "Fm-3m", "property": "shifts of the vibrations at Γ with pressure", "method": {"name": "harmonic modes at Γ, from force constants by displacements in r²SCAN+rVV10, in cells with 2% less and more volume, with the shape and atoms relaxed, in the same magnetic order", "program": "The DFT code, with our own scripts for the modes and their slopes", "known_error": "In our only test on a metal, Sb, the slope was nearly twice the measured one, while in 14 insulators without moments, half of 62 measured slopes, all under 10 cm⁻¹ per GPa, were met within 0.4."}, "notes": ["A Grüneisen parameter is −d ln ν/d ln V, and a slope is that times the frequency over the bulk modulus, both at zero pressure and 0 K.", "In our tests on 20 non-magnetic metals in r²SCAN, 1.5 times the k-points along each axis changed the highest line's Grüneisen parameter by 3% or less in 18, and by 10 and 14% in the other two.", "In our tests, two codes' Grüneisen parameters differed by up to 0.15 for lines above 170 cm⁻¹, and mostly by up to 0.4 for those from 90 to 150, and none under 90 was compared.", "The k-points can move a metal's low modes far: in our tests a denser mesh raised one by half in one metal, and made a large imaginary one real in another.", "The remaining notes are on the crystal's structure and ground state.", "r²SCAN leaves the 4f electron of trivalent Ce at the Fermi level, which can make an insulator a metal. A partly filled 4f shell has several states in r²SCAN, and a calculation can end in one that is up to 0.1 eV per atom above the lowest.", "r²SCAN+rVV10 can give a metal moments that are too large, or that the real one lacks, and can choose the wrong order."], "caution": "Some of these results are doubtful; see the notes after them.", "values": {"highest_mode_slope_cm-1_per_GPa": 8.0, "highest_mode_gruneisen_parameter": 2.26, "least_gruneisen_parameter_of_modes_from_50_cm-1": 2.26, "modes": [{"frequency_cm-1": 228, "symmetry": "T1u", "allowed_in": "infrared", "gruneisen_parameter": 2.26, "slope_cm-1_per_GPa": 8.0, "kinetic_energy_and_motion": "P 82%, Ce 18%"}], "bulk_modulus_GPa": 65}, "structure": {"cell": {"a": 5.895}, "sites": [["Ce", "4a", 0, 0, 0], ["P", "4b", 0.5, 0.5, 0.5]], "relaxed_in": "r²SCAN+rVV10", "starting_structure": "a measured one from the Crystallography Open Database"}, "ground_state": {"method": "r²SCAN+rVV10", "program": "dft", "energy_above_hull_meV_per_atom": 0, "magnetic_order": "ferromagnetic", "kind_of_order_is_decided_in_this_method": false}, "notes_on_the_results": {"notes": ["If it's really a metal, free electrons largely hide the infrared lines.", "Its harmonic spectrum, by frozen waves, isn't settled, since shifts of the atoms by about 0.003 Å changed the energy or the moments by more than harmonic forces allow. So its stability isn't known, and the same may have spoilt the numbers here.", "The remaining notes are on the crystal's structure and ground state.", "The magnetic order is undecided, since the lowest states are too close to rank with confidence."]}, "run_times": {"this_property": ["r²SCAN+rVV10 relaxation in a fixed cell, 3 runs (2 atoms, 16×16×16 k-mesh, spin-polarised, 1 step): 13 to 15 s each on 16 vCPUs (AMD EPYC), summing to 42 s.", "r²SCAN+rVV10 finite-difference Γ-point phonons with their ground state, 3 runs (2 atoms, 16×16×16 k-mesh, spin-polarised): 24 to 25 s each on 16 vCPUs (AMD EPYC), summing to 74 s.", "Together these used 31 vCPU-minutes."]}}